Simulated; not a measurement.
{"material": "P2₁/m Ir₄Si₅(001) on Fm-3m HoAs(100)", "family": "joints between two conductors", "design": {"substrate": "HoAs", "film": "Ir4Si5", "fit": 1}, "method": "One abrupt interface between two stoichiometric slabs in vacuum, at 0 K, with the film strained to the substrate. Indices are on the axes of each space group's standard setting. Each crystal was relaxed beforehand in r²SCAN+rVV10 in VASP. The learned potential PET-MAD ranked its faces and endings, and with D3 chose the arrangement, and but for magnetic metals and some other magnets set the film's thinning and inner displacements and each slab's far face, which DFT holds as they are. r²SCAN+rVV10 in our DFT code (PAW, 480 eV, dipole correction) relaxed up to 6 Å on each side of the interface, and the same atoms of each slab alone, for up to three pairs of endings. The values are those of the pair with the highest work of separation less the cost of its two cuts, which is the potential's less what the bare slabs gain in DFT.", "check_against_measurements": {"summary": "The works were compared with published values for 30 pairs. The 6 pairs of solid elements, whose values rest on estimated surface energies, were 0.27 J/m² off (root mean square), but the 24 of a metal on a carbide, nitride or boride, mostly measured as liquid drops and then raised by 28% (the median by which the solid metals' calculated surface energies exceed their liquids' measured surface tensions), were 1.3 J/m² too high on average, and their differences hardly beat predicting none (1.15 against 1.26 J/m²). The work functions of 41 faces, nearly all of elements, were 0.31 eV off, and 0.11 eV too low on average. Works between other compounds, and the distance, are unchecked. About a fifth of the library was added after this comparison: most of its magnets, ordered alloys and semimetals, every crystal of over 24 atoms, and those with Pr, Nd or a noble gas.", "properties": {"work of separation": {"bar": "missed, with an error in a change of 1.18 J/m², against a bar of 0.45 and 1.44 for predicting no change", "least_change_taken_as_resolved": "1.45 J/m²"}, "contact potential": {"bar": "missed, with an error in a change of 0.41 eV, against a bar of 0.30 and 0.82 for predicting no change", "least_change_taken_as_resolved": "0.45 eV"}}}, "known_limit": "Where our DFT code holds a lanthanide's 4f shell in the core, it uses pslibrary's PAW files with an added f projector. That projector was set by agreement with VASP, so a repeat in VASP isn't wholly independent.", "warnings": ["The 4f electrons of Ho are held in the core, as for a trivalent atom, by pslibrary's PAW files with an added f projector that was set by agreement with VASP.", "Nothing tests how far the two crystals would react in time, or whether this interface could be grown. Other faces, endings or oxygen contents can give very different values."], "caution": "Some of these results are doubtful; see the notes after them.", "substrate": {"formula": "HoAs", "space_group": "Fm-3m", "lattice_lengths_A": [5.763, 5.763, 5.763], "face": "(100)", "cells_in_the_ending": 1, "outer_planes_before_relaxing": "HoAs, HoAs at 2.9 Å", "on_the_relaxed_bare_face": "each element's outermost atom lies at a depth of 0.0 Å for As and 0.2 Å for Ho", "bare_work_function_eV": 4.03}, "film": {"formula": "Ir4Si5", "space_group": "P2_1/m", "lattice_lengths_A": [5.893, 3.611, 12.346], "face": "(001)", "cells_in_the_ending": 1, "outer_planes_before_relaxing": "Si, Si at 1.0 Å, Ir₂ at 1.6 Å, Si at 2.7 Å", "on_the_relaxed_bare_face": "each element's outermost atom lies at a depth of 0.0 Å for Si and 1.8 Å for Ir", "note": "The lattice lengths are the unstrained crystal's, and the bare levels the strained film's.", "bare_work_function_eV": 4.86}, "fit": "5 cells of Ir₄Si₅(001) on 6 of HoAs(100), with [100] along [001], in 99.6 Å² and 138 atoms; the film is strained by −2.2% and −4.2% in the plane and +2.0% along its normal", "values": {"work_of_separation_J_per_m2": 1.61, "shortest_distance_across_A": 2.34, "contact_potential_eV": 0.83}, "standard_errors": {"work_of_separation_J_per_m2": 0.06, "contact_potential_eV": 0.11, "shortest_distance_across_A": 0.05}, "definitions": {"work_of_separation_J_per_m2": "The energy to part the interface into two relaxed slabs, with the film still strained.", "shortest_distance_across_A": "The shortest distance between an atom of the substrate and one of the film.", "contact_potential_eV": "The film's work function less the substrate's, on the bare faces that join.", "standard_errors": "Rough allowances for tied endings, a field in a slab, charge in r²SCAN's bands or a semimetal's gap on the k-mesh. They aren't statistical, and leave out the method's own error."}, "search": ["the learned potential PET-MAD, with D3's dispersion, relaxed 30 placings of 3 pairs of endings, and has a work of separation of 1.57 J/m² for this one", "HoAs ends, before relaxing and in one cell of its face, in HoAs, HoAs at 2.9 Å", "Ir₄Si₅ ends, before relaxing and in one cell of its face, in Si, Si at 1.0 Å, Ir₂ at 1.6 Å, Si at 2.7 Å", "the potential has no spin, and was given Y in place of Ho"], "other_endings": ["in the same DFT with Ir₄Si₅ ending in Ir, Si at 0.3 Å, Si at 1.1 Å, Si at 2.1 Å, which ranks 0.07 J/m² behind: contact potential +0.94 eV and work of separation 1.59 J/m², with a bare work function of 4.97 eV for Ir₄Si₅ and Si–As nearest across (its joined cell's furthest atom, of Si, moved 0.49 Å)", "in the same DFT with Ir₄Si₅ ending in Si, Ir at 0.3 Å, Ir at 1.5 Å, Si at 1.9 Å, which ranks 0.14 J/m² behind: contact potential +0.64 eV and work of separation 1.50 J/m², with a bare work function of 4.67 eV for Ir₄Si₅ and Si–As nearest across (its joined cell's furthest atom, of Ir, moved 0.44 Å)", "another pair of endings ties with the first, in this ranking or in the potential's alone, so its values could have come first"], "bonding": "shortest distance across 2.34 Å (Si–As, the film's atom first); contacts within 1.17 times their covalent radii and 0.7 Å of both atoms' shortest: Si–As 4.0 per nm² at 2.34–2.48 Å, Si–Ho 8.0 per nm² at 2.69–3.42 Å, Ir–Ho 4.0 per nm² at 3.26–3.86 Å", "structure": {"cell_A": [[4.075, 4.075, 0.0], [-12.226, 12.226, 0.0], [0.0, 0.0, 35.84]], "symbols": "Ho As Ho As Ho As Ho As Ho As Ho As Ho As Ho As Ho As Ho As Ho As Ho As Ho As Ho As Ho As Ho As Ho As Ho As Ho As Ho As Ho As Ho As Ho As Ho As Si Ir Ir Si Si Si Ir Ir Si Si Ir Ir Si Si Ir Ir Si Si Si Ir Ir Si Si Si Ir Ir Si Si Ir Ir Si Si Ir Ir Si Si Si Ir Ir Si Si Si Ir Ir Si Si Ir Ir Si Si Ir Ir Si Si Si Ir Ir Si Si Si Ir Ir Si Si Ir Ir Si Si Ir Ir Si Si Si Ir Ir Si Si Si Ir Ir Si Si Ir Ir Si Si Ir Ir Si Si", "substrate_atoms": 48, "positions_from_the_learned_potential_A": [[-6.12, 10.19, 6.88], [-8.15, 8.16, 6.74], [-8.15, 8.15, 9.69], [-6.12, 10.19, 9.72], [-6.14, 10.2, 12.58], [-4.08, 12.22, 12.64], [-8.13, 8.16, 15.58], [-6.12, 10.23, 15.42], [-10.19, 10.19, 6.88], [-8.15, 12.23, 6.74], [-8.15, 12.23, 9.69], [-10.19, 10.19, 9.72], [-6.13, 14.25, 12.64], [-8.17, 12.21, 12.58], [-8.13, 12.24, 15.45], [-6.12, 14.24, 15.61], [-2.04, 6.12, 6.88], [-4.08, 4.08, 6.74], [-4.08, 4.08, 9.69], [-2.04, 6.12, 9.72], [-2.02, 6.12, 12.55], [-4.06, 4.09, 12.64], [-4.02, 4.14, 15.61], [-1.97, 6.19, 15.43], [-6.12, 6.12, 6.88], [-4.08, 8.16, 6.74], [-4.08, 8.15, 9.69], [-6.12, 6.12, 9.72], [-6.08, 6.13, 12.62], [-4.07, 8.18, 12.54], [-3.95, 8.23, 15.34], [-6.0, 6.14, 15.55], [2.04, 2.04, 6.88], [-0.0, 0.01, 6.74], [-0.0, 0.0, 9.69], [2.04, 2.04, 9.72], [-10.18, 14.23, 12.58], [4.06, 4.07, 12.65], [-12.21, 12.23, 15.58], [-10.14, 14.25, 15.43], [-2.04, 2.04, 6.88], [-0.0, 4.08, 6.74], [-0.0, 4.08, 9.69], [-2.04, 2.04, 9.72], [-2.03, 2.06, 12.63], [0.02, 4.08, 12.56], [0.06, 4.2, 15.37], [-2.03, 2.13, 15.57], [0.73, 3.94, 29.1], [0.89, 1.66, 28.67], [2.06, 5.27, 27.59], [2.16, 2.93, 27.23], [0.36, 1.12, 26.49], [1.35, 4.56, 25.47], [1.63, 2.4, 24.83], [-1.17, 2.04, 24.8], [3.21, 3.98, 23.72], [-0.06, 3.19, 22.92], [2.09, 2.77, 22.05], [2.39, 5.68, 22.13], [0.48, 1.18, 21.21], [1.3, 4.53, 20.4], [1.51, 2.45, 19.36], [-1.16, 1.9, 19.46], [3.02, 3.9, 18.31], [-0.13, 2.77, 17.63], [-1.72, 6.39, 29.1], [-1.55, 4.11, 28.67], [-0.39, 7.72, 27.59], [-0.28, 5.38, 27.23], [-2.09, 3.57, 26.49], [-1.1, 7.01, 25.47], [-0.81, 4.84, 24.83], [-3.62, 4.49, 24.8], [0.76, 6.42, 23.72], [-2.58, 5.52, 22.94], [-0.48, 5.33, 21.93], [-0.01, 8.08, 21.88], [-1.96, 3.71, 20.95], [-1.18, 6.9, 20.05], [-0.7, 4.69, 19.03], [-3.68, 4.41, 18.96], [0.89, 6.3, 18.32], [-2.29, 5.81, 17.71], [-4.16, 8.83, 29.1], [-4.0, 6.55, 28.67], [-2.83, 10.16, 27.59], [-2.73, 7.82, 27.23], [-4.53, 6.02, 26.49], [-3.54, 9.45, 25.47], [-3.26, 7.29, 24.83], [-6.06, 6.93, 24.8], [-1.68, 8.87, 23.72], [-4.91, 8.04, 22.92], [-2.78, 7.63, 21.95], [-2.43, 10.5, 22.13], [-4.4, 6.13, 20.97], [-3.58, 9.4, 20.4], [-3.4, 7.37, 19.08], [-6.21, 6.94, 19.46], [-1.79, 8.97, 18.37], [-5.29, 7.96, 17.65], [-6.61, 11.28, 29.1], [-6.44, 9.0, 28.67], [-5.28, 12.61, 27.59], [-5.17, 10.27, 27.23], [-6.98, 8.46, 26.49], [-5.99, 11.9, 25.47], [-5.7, 9.74, 24.83], [-8.51, 9.38, 24.8], [-4.13, 11.31, 23.72], [-7.49, 10.49, 22.92], [-5.34, 10.19, 22.05], [-5.03, 13.09, 21.95], [-6.92, 8.58, 21.21], [-6.04, 11.86, 20.11], [-5.66, 9.62, 19.36], [-8.44, 9.25, 19.1], [-4.2, 11.11, 18.3], [-7.01, 10.45, 17.64], [-9.05, 13.72, 29.1], [-8.89, 11.44, 28.67], [-7.72, 15.06, 27.59], [-7.62, 12.71, 27.23], [-9.42, 10.91, 26.49], [-8.43, 14.34, 25.47], [-8.15, 12.18, 24.83], [-10.95, 11.83, 24.8], [-6.57, 13.76, 23.72], [-9.84, 12.84, 22.93], [-7.77, 12.56, 21.85], [-7.24, 15.3, 21.96], [-9.27, 11.06, 20.71], [-8.48, 14.29, 20.12], [-8.13, 12.21, 18.81], [-11.08, 11.89, 19.11], [-6.47, 13.86, 18.18], [-9.89, 13.33, 17.64]], "relaxed_positions_A": [[-6.12, 10.19, 6.88], [-8.15, 8.16, 6.74], [-8.15, 8.15, 9.69], [-6.12, 10.19, 9.72], [-6.14, 10.19, 12.55], [-4.08, 12.22, 12.62], [-8.09, 8.19, 15.49], [-6.09, 10.26, 15.39], [-10.19, 10.19, 6.88], [-8.15, 12.23, 6.74], [-8.15, 12.23, 9.69], [-10.19, 10.19, 9.72], [-6.13, 14.26, 12.57], [-8.16, 12.22, 12.55], [-8.1, 12.27, 15.4], [-6.1, 14.27, 15.49], [-2.04, 6.12, 6.88], [-4.08, 4.08, 6.74], [-4.08, 4.08, 9.69], [-2.04, 6.12, 9.72], [-2.03, 6.12, 12.51], [-4.06, 4.09, 12.59], [-4.04, 4.14, 15.5], [-1.99, 6.16, 15.37], [-6.12, 6.12, 6.88], [-4.08, 8.16, 6.74], [-4.08, 8.15, 9.69], [-6.12, 6.12, 9.72], [-6.09, 6.13, 12.58], [-4.08, 8.17, 12.5], [-3.97, 8.18, 15.26], [-6.06, 6.11, 15.52], [2.04, 2.04, 6.88], [-0.0, 0.01, 6.74], [-0.0, 0.0, 9.69], [2.04, 2.04, 9.72], [-10.19, 14.25, 12.56], [4.06, 4.08, 12.63], [-12.18, 12.29, 15.51], [-10.1, 14.28, 15.39], [-2.04, 2.04, 6.88], [-0.0, 4.08, 6.74], [-0.0, 4.08, 9.69], [-2.04, 2.04, 9.72], [-2.04, 2.05, 12.59], [0.0, 4.07, 12.52], [0.02, 4.17, 15.29], [-2.07, 2.09, 15.55], [0.81, 4.02, 29.15], [0.97, 1.74, 28.72], [2.14, 5.35, 27.63], [2.24, 3.01, 27.27], [0.44, 1.2, 26.54], [1.43, 4.64, 25.51], [1.71, 2.48, 24.88], [-1.09, 2.12, 24.84], [3.29, 4.05, 23.77], [0.01, 3.24, 22.96], [2.16, 2.86, 22.09], [2.47, 5.77, 22.12], [0.54, 1.28, 21.18], [1.36, 4.62, 20.36], [1.66, 2.47, 19.39], [-1.2, 2.07, 19.41], [3.25, 4.02, 18.59], [0.05, 2.93, 17.68], [-1.64, 6.46, 29.15], [-1.47, 4.18, 28.72], [-0.31, 7.8, 27.63], [-0.2, 5.45, 27.27], [-2.01, 3.65, 26.54], [-1.02, 7.08, 25.51], [-0.73, 4.92, 24.88], [-3.54, 4.57, 24.84], [0.84, 6.5, 23.77], [-2.48, 5.61, 22.96], [-0.36, 5.38, 21.99], [0.09, 8.14, 21.93], [-1.86, 3.83, 21.0], [-1.06, 6.99, 20.11], [-0.67, 4.8, 19.05], [-3.59, 4.42, 18.99], [0.9, 6.34, 18.2], [-2.27, 5.84, 17.67], [-4.08, 8.91, 29.15], [-3.92, 6.63, 28.72], [-2.75, 10.24, 27.63], [-2.65, 7.9, 27.27], [-4.45, 6.09, 26.54], [-3.46, 9.53, 25.51], [-3.18, 7.37, 24.88], [-5.98, 7.01, 24.84], [-1.6, 8.94, 23.77], [-4.86, 8.11, 22.96], [-2.72, 7.74, 22.01], [-2.35, 10.59, 22.13], [-4.28, 6.21, 21.05], [-3.48, 9.46, 20.38], [-3.25, 7.39, 19.15], [-6.03, 6.92, 19.43], [-1.69, 8.96, 18.35], [-5.09, 8.11, 17.71], [-6.53, 11.35, 29.15], [-6.36, 9.07, 28.72], [-5.2, 12.69, 27.63], [-5.09, 10.34, 27.27], [-6.9, 8.54, 26.54], [-5.91, 11.98, 25.51], [-5.62, 9.81, 24.88], [-8.43, 9.46, 24.84], [-4.05, 11.39, 23.77], [-7.38, 10.57, 22.95], [-5.23, 10.25, 22.08], [-4.93, 13.19, 21.96], [-6.82, 8.66, 21.18], [-6.02, 12.0, 20.15], [-5.63, 9.76, 19.38], [-8.57, 9.48, 19.07], [-4.07, 11.33, 18.58], [-6.95, 10.47, 17.62], [-8.97, 13.8, 29.15], [-8.81, 11.52, 28.72], [-7.64, 15.13, 27.63], [-7.54, 12.79, 27.27], [-9.34, 10.98, 26.54], [-8.35, 14.42, 25.51], [-8.07, 12.26, 24.88], [-10.87, 11.9, 24.84], [-6.49, 13.83, 23.77], [-9.76, 12.95, 22.95], [-7.65, 12.68, 21.9], [-7.13, 15.4, 21.97], [-9.11, 11.21, 20.8], [-8.33, 14.3, 20.16], [-8.07, 12.26, 18.66], [-10.83, 11.74, 19.08], [-6.5, 13.82, 17.9], [-9.87, 13.37, 17.62]], "largest_force_eV_per_A": 0.055}, "notes_on_the_results": {"warnings": ["HoAs has few states at its Fermi level, which its faces, strain or doping can therefore move, and it's calculated without spin–orbit coupling. On this k-mesh its slab shows a gap of 0.12 eV, within which that level is unsure, and the standard errors allow half of it."]}, "run_times": ["structure search with the learned potential PET-MAD and D3 (138 atoms): 217 s on 16 vCPUs (AMD EPYC).", "r²SCAN+rVV10 relaxation of a slab in our DFT code, 7 runs (48 to 138 atoms): 131 to 1,061 s each on 16 vCPUs (AMD EPYC).", "r²SCAN+rVV10 single point of a slab in our DFT code, 5 runs (90 to 138 atoms): 155 to 442 s each on 60 vCPUs (Intel Xeon).", "r²SCAN+rVV10 single point of a slab in our DFT code, 2 runs (48 to 90 atoms): 154 to 191 s each on 16 vCPUs (AMD EPYC)."]}